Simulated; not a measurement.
{"formula": "Ba3MnPuS6", "space_group": "R-3c", "property": "electric field gradients and quadrupole couplings", "method": {"name": "r²SCAN+rVV10", "program": "dft", "known_error": "In our tests on 74 crystals, none a known magnet or with a U, 83 quadrupole couplings lay typically 10% from the measured ones, but small ones can be far off, and in four salts with nearly degenerate d orbitals Fe's Mössbauer splittings were mostly 1.6 to 3 times too large."}, "notes": ["The gradients are for atoms at rest. Vzz is the tensor's principal value of largest size. A coupling is the size of eQVzz/h, for the isotope's tabulated quadrupole moment Q (Stone, IAEA, INDC(NDS)-0833, 2021).", "Spin–orbit coupling is left out, which can move the gradients at and beside Pu. In our tests it moved some heavy elements' by next to nothing, and Bi's in Bi₂Se₃ by over half.", "The gradients are those of the magnetic state, whose order, uneven filling of the orbitals or slight distortion can give a site a gradient or an asymmetry that the structure's symmetry forbids. Where it makes a site's atoms differ, the largest is given. An NQR line leaves out the hyperfine field of that order, which would split it.", "The remaining notes are on the crystal's structure and ground state.", "A partly filled 5f shell has several states in r²SCAN, and a calculation can end in one that is up to 0.1 eV per atom above the lowest, with another gap and another ranking of the magnetic orders.", "r²SCAN puts the filled 5f levels of plutonium too high and the empty ones too low, which can close a gap, and then makes its magnetic order unreliable.", "The ground state's two gaps alone don't show whether spin–orbit coupling has inverted the bands.", "Without a U, r²SCAN+rVV10 can turn an insulating sulfide or selenide with moments into a metal, as r²SCAN did GaV₄S₈ in our tests, though most such metals had no gap in HSE06 either.", "r²SCAN+rVV10 can give a metal moments that are too large, or that the real one lacks, and can choose the wrong order."], "caution": "Some of these results are doubtful; see the notes after them.", "values": {"sites": {"Ba": {"Vzz_1e21_V_per_m2": 5.32, "asymmetry": 0.32, "isotope": "137Ba", "quadrupole_coupling_size_MHz": 30.4, "highest_NQR_line_MHz": 15.4}, "Mn": {"Vzz_1e21_V_per_m2": -0.72, "asymmetry": 0.0, "Vzz_axis": "along c", "isotope": "55Mn", "quadrupole_coupling_size_MHz": 5.71, "highest_NQR_line_MHz": 1.71}, "Pu": {"Vzz_1e21_V_per_m2": null}, "S": {"Vzz_1e21_V_per_m2": 3.19, "asymmetry": 0.15, "isotope": "33S", "quadrupole_coupling_size_MHz": 5.35, "highest_NQR_line_MHz": 2.69}}}, "structure": {"cell": {"a": 11.982, "c": 13.685}, "sites": [["Ba", "18e", 0.3791, 0, 0.25], ["Mn", "6b", 0, 0, 0], ["Pu", "6a", 0, 0, 0.25], ["S", "36f", 0.0261, 0.1796, 0.385]], "relaxed_in": "r²SCAN+rVV10", "starting_structure": "a guess, made by putting other elements into another crystal's structure, and relaxing or resizing it with learned potentials"}, "ground_state": {"method": "r²SCAN+rVV10", "program": "dft", "energy_above_hull_meV_per_atom": 0, "magnetic_order": "ferromagnetic", "kind_of_order_is_decided_in_this_method": false}, "notes_on_the_results": {"notes": ["In 10²¹ V/m², Vzz comes out as −54.6 (asymmetry 0.00) at Pu. That isn't given as a value, since the f shell may be partly filled, and this calculation can't be relied on for which of its orbitals are filled.", "By Löwdin's projections, Mn's d orbitals hold 5.33 electrons, and dxy + dx²−y² − (dxz + dyz)/2 − dz² is 0.00, with z along the axis of Vzz. These counts move charge from anions to cations, so they compare only between sites with like neighbours, and to about 0.03 electron. A positive imbalance makes Vzz more positive, but uneven p orbitals, which aren't counted, often outweigh it.", "At Ba and S, a coarser mesh of k-points may change the gradient by up to a quarter, or by 0.04 × 10²¹ V/m² where it is small.", "The remaining notes are on the crystal's structure and ground state.", "The ground state's moments on plutonium are the spins alone, without the orbital moments that spin–orbit coupling brings. The real moments on plutonium, and their order, may be quite different, or they may vanish.", "The magnetic order is undecided, since the lowest states are too close to rank with confidence."]}, "run_times": {"this_property": ["r²SCAN+rVV10 single point with electric field gradients, 2 runs (22 atoms, spin-polarised): 1.7 min (500 k-points) and 1.7 min (196 k-points) on 16 vCPUs.", "r²SCAN+rVV10 single point (22 atoms, 6×6×6 k-mesh, spin-polarised): 56 s on 16 vCPUs (AMD EPYC).", "Together these used 70 vCPU-minutes."]}}